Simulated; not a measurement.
{"formula": "GeS2", "space_group": "I-42d", "property": "surface energy and band edges", "of": {"face": "(1 1 2)", "terminations": ["S, with Ge at 0.68 Å beneath it as cut", "S, with Ge at 2.18 Å beneath it as cut"]}, "method": {"name": "r²SCAN on a slab", "program": "dft"}, "notes": ["The cut parts a slightly buckled plane of atoms, and a face that ends in the whole plane can have very different values.", "The cut breaks 4.1 Ge–S (2.23 Å) bonds per nm², for the two new faces together.", "The slab's two sides differ, so its energy and stress are their means, and any pair of numbers is in the order of the terminations.", "The slab is bare and stoichiometric. A learned potential (PET-OMat) chose its cut.", "The remaining notes are on the crystal's structure and ground state.", "The measured crystal that matches it was made under high pressure, and may be only metastable at normal pressure.", "A real form can lie above another if it is made at high pressure or temperature. DFT can also misrank two forms, as r²SCAN puts rutile above anatase, and hcp Co above bcc.", "The gap in r²SCAN is typically 20 to 30% too narrow, by our tests."], "caution": "Some of these results are doubtful; see the notes after them.", "structure": {"cell": {"a": 5.676, "c": 9.021}, "sites": [["Ge", "4a", 0, 0, 0], ["S", "8d", 0.2282, 0.25, 0.125]], "relaxed_in": "r²SCAN", "starting_structure": "a measured one from the Crystallography Open Database", "slab": {"atoms": 42, "thickness_A": 21.0, "surface_cell": {"a": 6.04, "b": 8.03, "gamma": 90.0}}}, "values": {"mean_surface_energy_J_per_m2": null, "ionisation_energy_eV": null, "electron_affinity_eV": null}, "ground_state": {"method": "r²SCAN", "program": "dft", "energy_above_hull_meV_per_atom": 7, "magnetic_order": "none"}, "notes_on_the_results": {"notes": ["As cut, the slab has an electric field inside, from a polar cut or from charge that passes between its sides, and it wasn't relaxed. Another termination of this face needn't have one. Such a field tilts a slab's levels, and makes its energy depend on its thickness. So its figures are unreliable, and none is given as a value.", "The remaining notes are on the crystal's structure and ground state.", "Its volume ends 6% larger than in the measured structure from which it began, which is beyond the usual error.", "The crystal lies 7 meV per atom above another structure of this formula, a measured one (COD 2106673) in space group P2_1/c, whose strongest bonds, judged by their lengths, form layers."], "on_the_method": {"known_error": "None applies, since it gives no value."}}, "run_times": {"this_property": ["The learned potential PET-OMat, first guess at the structure, which DFT may not use (6 atoms): 6 s on 4 vCPUs (AMD EPYC).", "The learned potential PET-OMat, screening and relaxations of candidate slabs, 4 runs (at most 128 atoms): from 48 s (1 face) to 4.4 min (14 faces) on 16 vCPUs (Intel Xeon), summing to 7.4 min.", "r²SCAN single point, 10 runs (cell with vacuum): from 19 s (36 atoms, 8 k-points) to 2.4 min (42 atoms, 63 k-points) on 16 vCPUs, summing to 11 min.", "r²SCAN single point, 6 runs: from 7 s (6 atoms, 108 k-points) to 42 s (6 atoms, 1,386 k-points) on 4 vCPUs, summing to 2.1 min.", "r²SCAN relaxation in a fixed cell, 6 runs (cell with vacuum): from 1.9 min (72 atoms, 4 k-points, 4 steps) to 5.5 min (48 atoms, 4 k-points, 8 steps) on 16 vCPUs, summing to 20 min.", "r²SCAN single point with band energies, 3 runs (cell with vacuum): from 4.0 min (60 atoms, 8 k-points, bands at 18 k-points) to 8.1 min (72 atoms, 9 k-points, bands at 20 k-points) on 16 vCPUs (AMD EPYC), summing to 17 min.", "r²SCAN single point with band energies (6 atoms, 75 k-points, bands at 1 k-point): 4 s on 4 vCPUs (Intel Xeon).", "HSE06 single point with band energies (6 atoms, 75 k-points, bands at 7 k-points): 26 s on 16 vCPUs (AMD EPYC).", "HSE06 single point, 3 runs (cell with vacuum): from 11 min (36 atoms, 6 k-points) to 21 min (48 atoms, 4 k-points) on 16 vCPUs, summing to 48 min.", "Together these used 28 vCPU-hours.", "These runs were for 4 cuts of its faces together."]}}